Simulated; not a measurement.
{"formula": "BaAu10In2", "space_group": "Fmmm", "property": "electric field gradients and quadrupole couplings", "method": {"name": "r²SCAN", "program": "dft", "known_error": "These runs use's own PAW data, which differ from the ground state's."}, "notes": ["The gradients are for atoms at rest. Vzz is the tensor's principal value of largest size. A coupling is the size of eQVzz/h, for the isotope's tabulated quadrupole moment Q (Stone, IAEA, INDC(NDS)-0833, 2021). A site's number counts its element's sites in the structure's order.", "Spin–orbit coupling is left out, which can move the gradients at and beside Au and In. In our tests it moved some heavy elements' by next to nothing, and Bi's in Bi₂Se₃ by over half."], "caution": "Some of these results are doubtful; see the notes after them.", "values": {"sites": {"Ba": {"Vzz_1e21_V_per_m2": -0.66, "asymmetry": 0.77, "isotope": "137Ba", "quadrupole_coupling_size_MHz": 3.76, "highest_NQR_line_MHz": 2.06}, "Au1": {"Vzz_1e21_V_per_m2": 26.4, "asymmetry": 0.46, "Vzz_axis": "at 70° to its shortest bond (to Au)", "isotope": "197Au", "quadrupole_coupling_size_MHz": 349, "highest_NQR_line_MHz": 181}, "Au2": {"Vzz_1e21_V_per_m2": -20.3, "asymmetry": 0.04, "Vzz_axis": "at 20° to its shortest bond (to Au)", "isotope": "197Au", "quadrupole_coupling_size_MHz": 268, "highest_NQR_line_MHz": 134}, "Au3": {"Vzz_1e21_V_per_m2": -12.5, "asymmetry": 0.78, "Vzz_axis": "at 19° to its shortest bond (to Au)", "isotope": "197Au", "quadrupole_coupling_size_MHz": 166, "highest_NQR_line_MHz": 91.0}, "In": {"Vzz_1e21_V_per_m2": -1.02, "asymmetry": 0.45, "isotope": "115In", "quadrupole_coupling_size_MHz": 19.1, "highest_NQR_line_MHz": 3.12}}}, "structure": {"cell": {"a": 5.763, "b": 12.529, "c": 14.835}, "sites": [["Ba", "4a", 0, 0, 0], ["Au", "8e", 0.25, 0.25, 0], ["Au", "16m", 0, 0.1105, 0.3898], ["Au", "16m", 0, 0.1762, 0.1701], ["In", "8d", 0.25, 0, 0.25]], "relaxed_in": "r²SCAN", "starting_structure": "a guess, made by putting other elements into a known structure and scaling its cell"}, "ground_state": {"method": "r²SCAN", "program": "dft", "energy_above_hull_meV_per_atom": 60, "magnetic_order": "none"}, "notes_on_the_results": {"notes": ["By Löwdin's projections in the DFT code, Au1's d orbitals hold 9.74 electrons, and dxy + dx²−y² − (dxz + dyz)/2 − dz² is −0.01, with z along the axis of Vzz; Au2's d orbitals hold 9.73 electrons, and dxy + dx²−y² − (dxz + dyz)/2 − dz² is +0.04, with z along the axis of Vzz; Au3's d orbitals hold 9.76 electrons, and dxy + dx²−y² − (dxz + dyz)/2 − dz² is +0.05, with z along the axis of Vzz. These counts move charge from anions to cations, so they compare only between sites with like neighbours, and to about 0.03 electron. A positive imbalance makes Vzz more positive, but uneven p orbitals, which aren't counted, often outweigh it.", "The gradient at Au1, Au2 and Au3 is less sure than the known error says. Those of linear gold(I) were 11 to 38% too small, and those of square-planar gold(III) up to 1.9 mm/s off, most of all where the measured one is near zero.", "At Ba and In, a coarser mesh of k-points may change the gradient by up to a quarter, or by 0.04 × 10²¹ V/m² where it is small."]}, "run_times": {"this_property": ["r²SCAN single point with electric field gradients (13 atoms, 864 k-points): 2.6 min on 4 vCPUs (Intel Xeon).", "r²SCAN single point with electric field gradients on a coarser k-mesh as a check (13 atoms, 320 k-points): 68 s on 4 vCPUs (Intel Xeon).", "r²SCAN single point (13 atoms, 320 k-points): 29 s on 16 vCPUs (Intel Xeon).", "Together these used 23 vCPU-minutes."]}}